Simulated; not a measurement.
{"formula": "Y2NiAs2", "space_group": "P6_3/mmc", "property": "plasma frequency and Fermi velocity", "method": {"name": "r²SCAN", "program": "The DFT code and BoltzTraP2 26.3.1", "known_error": "In our tests on 28 metals, its plasma frequencies missed the measured ones by 13% in the median and were mostly too high, most of all in the magnets Fe and FeSn, at 1.7 and 2.6 times the measured."}, "notes": ["BoltzTraP2 interpolated the bands from 224 irreducible k-points. The sums over the Fermi surface are at 300 K, without spin–orbit coupling. The plasma frequency is Drude's, unscreened. All electrons are taken to have one mean free path λ, which isn't calculated. Correlations that make electrons heavier are left out."], "structure": {"cell": {"a": 4.079, "c": 14.317}, "sites": [["Y", "4f", "1/3", "2/3", 0.6173], ["Ni", "2b", 0, 0, 0.25], ["As", "2a", 0, 0, 0], ["As", "2c", "1/3", "2/3", 0.25]], "relaxed_in": "r²SCAN", "starting_structure": "a calculated one from the Open Quantum Materials Database"}, "values": {"plasma_frequency_eV": 2.09, "rms_fermi_velocity_1e5_m_per_s": 3.79, "resistivity_times_mean_free_path_1e-16_ohm_m2": 46.0, "lowest_plasma_frequency_eV": 1.58, "highest_plasma_frequency_eV": 2.3, "resistivity_times_mean_free_path_along_best_axis_1e-16_ohm_m2": 38.8, "resistivity_times_mean_free_path_along_worst_axis_1e-16_ohm_m2": 72.9}, "ground_state": {"method": "r²SCAN", "program": "dft", "energy_above_hull_meV_per_atom": 36, "magnetic_order": "none"}, "notes_on_the_results": {"notes": ["The plasma frequency is 2.30 eV in the ab plane and 1.58 along c, with a root mean square of 2.09. On their own k-mesh, these sums have 0.24 states per eV and atom at the Fermi level.", "The resistivity times λ is 38.8 × 10⁻¹⁶ Ω m² in the ab plane and 72.9 along c, with a harmonic mean of 46.0."]}, "run_times": {"this_property": ["r²SCAN single point with band energies (10 atoms, 300 k-points, bands at 57 k-points): 18 s on 4 vCPUs (AMD EPYC).", "r²SCAN single point with band energies, 4 runs (10 atoms, 300 k-points): from 8 s (bands at 90 k-points) to 20 s (bands at 320 k-points) on 16 vCPUs (AMD EPYC), summing to 57 s.", "BoltzTraP2, band interpolation and Boltzmann transport, 3 runs (10 atoms, 6 bands): from 3 s (57 irreducible k-points) to 3 s (224 irreducible k-points) on 4 vCPUs (AMD EPYC), summing to 9 s.", "Together these used 17 vCPU-minutes."]}}